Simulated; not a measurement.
{"formula": "ErPO4", "space_group": "I4_1/amd", "property": "infrared spectrum", "method": {"name": "r²SCAN, from the harmonic vibrations at Γ and the Born charges", "program": "our DFT code", "known_error": "In our tests of r²SCAN on 200 measured infrared and Raman lines of 41 crystals, half of the frequencies were within 1.6% and nine in ten within 7%, soft ones worst, but no intensity was compared with a measurement; none of those tests used our PAW files with 4f in the core."}, "notes": ["By symmetry, the optical modes are 2A1g + 4B1g + B2g + 5Eg, seen in Raman spectra alone; 3A2u + 4Eu, seen in infrared spectra alone; and A1u + A2g + B1u + 2B2u, seen in neither.", "Only a few kinds of bond are examined in naming a mode's motion, so it may also stretch others.", "The lines are at their harmonic, transverse frequencies. Stability away from Γ wasn't calculated. Intensities are areas, averaged over directions and for a mole of the formula as it's written. A relative one has the largest as 100, and is null where symmetry forbids the line. Brackets give the direction of the field that is absorbed. Only the main shares of the kinetic energy are given.", "The remaining notes are on the crystal's structure and ground state.", "Er is calculated as trivalent, with its 4f electrons held in the core, so their moment and levels are left out. Its PAW file is pslibrary's, regenerated with an added f projector that was set by agreement with VASP.", "The gap in r²SCAN is usually too narrow, but the 4f levels that are left out, above all Pr's and Tb's, can really lie inside a wide gap, and make the real one narrower still."], "caution": "The crystal's structure or ground state is in some doubt; see the notes after the results.", "structure": {"origin_choice": 2, "cell": {"a": 6.835, "c": 5.971}, "sites": [["Er", "4a", 0, 0.75, 0.125], ["P", "4b", 0, 0.25, 0.375], ["O", "16h", 0, 0.0741, 0.2138]], "relaxed_in": "r²SCAN", "starting_structure": "a measured one from the Crystallography Open Database"}, "values": {"infrared_active_lines": 7, "strongest_line_cm-1": 992, "its_intensity_km_per_mol": 2142, "total_intensity_km_per_mol": 4680, "highest_polar_longitudinal_frequency_cm-1": 1191, "lines": [{"frequency_cm-1": 119, "symmetry": "B1u", "relative_intensity": null, "raman_active": false, "kinetic_energy": "O 100%", "motion": "turns PO₄ groups"}, {"frequency_cm-1": 134, "symmetry": "Eg", "relative_intensity": null, "raman_active": true, "kinetic_energy": "Er 78%"}, {"frequency_cm-1": 142, "symmetry": "B1g", "relative_intensity": null, "raman_active": true, "kinetic_energy": "Er 95%"}, {"frequency_cm-1": 187, "symmetry": "Eg", "relative_intensity": null, "raman_active": true, "kinetic_energy": "O 76%, Er 17%"}, {"frequency_cm-1": 203, "symmetry": "Eu (⊥ c)", "relative_intensity": 20, "raman_active": false, "kinetic_energy": "O 49%, Er 35%, P 17%", "motion": "shifts PO₄ groups"}, {"frequency_cm-1": 239, "symmetry": "A2g", "relative_intensity": null, "raman_active": false, "kinetic_energy": "O 100%", "motion": "turns PO₄ groups"}, {"frequency_cm-1": 267, "symmetry": "A2u (∥ c)", "relative_intensity": 22, "raman_active": false, "kinetic_energy": "O 55%, Er 35%", "motion": "shifts PO₄ groups"}, {"frequency_cm-1": 301, "symmetry": "Eg", "relative_intensity": null, "raman_active": true, "kinetic_energy": "O 73%, P 24%", "motion": "stretches Er–O"}, {"frequency_cm-1": 312, "symmetry": "B1g", "relative_intensity": null, "raman_active": true, "kinetic_energy": "O 66%, P 29%", "motion": "shifts PO₄ groups"}, {"frequency_cm-1": 327, "symmetry": "B2g", "relative_intensity": null, "raman_active": true, "kinetic_energy": "O 100%", "motion": "bends PO₄ groups"}, {"frequency_cm-1": 341, "symmetry": "Eu (⊥ c)", "relative_intensity": 3, "raman_active": false, "kinetic_energy": "O 96%", "motion": "turns PO₄ groups"}, {"frequency_cm-1": 418, "symmetry": "A1u", "relative_intensity": null, "raman_active": false, "kinetic_energy": "O 100%", "motion": "bends PO₄ groups"}, {"frequency_cm-1": 485, "symmetry": "A1g", "relative_intensity": null, "raman_active": true, "kinetic_energy": "O 100%", "motion": "bends PO₄ groups"}, {"frequency_cm-1": 513, "symmetry": "Eu (⊥ c)", "relative_intensity": 8, "raman_active": false, "kinetic_energy": "O 71%, P 28%", "motion": "bends PO₄ groups"}, {"frequency_cm-1": 559, "symmetry": "B2u", "relative_intensity": null, "raman_active": false, "kinetic_energy": "O 100%", "motion": "bends PO₄ groups"}, {"frequency_cm-1": 575, "symmetry": "Eg", "relative_intensity": null, "raman_active": true, "kinetic_energy": "O 78%, P 21%", "motion": "bends PO₄ groups"}, {"frequency_cm-1": 631, "symmetry": "A2u (∥ c)", "relative_intensity": 11, "raman_active": false, "kinetic_energy": "O 66%, P 33%", "motion": "bends PO₄ groups"}, {"frequency_cm-1": 656, "symmetry": "B1g", "relative_intensity": null, "raman_active": true, "kinetic_energy": "O 70%, P 30%", "motion": "bends PO₄ groups"}, {"frequency_cm-1": 988, "symmetry": "B2u", "relative_intensity": null, "raman_active": false, "kinetic_energy": "O 100%", "motion": "stretches P–O symmetrically"}, {"frequency_cm-1": 992, "symmetry": "Eu (⊥ c)", "relative_intensity": 100, "raman_active": false, "kinetic_energy": "O 59%, P 41%", "motion": "stretches P–O antisymmetrically"}, {"frequency_cm-1": 1003, "symmetry": "A1g", "relative_intensity": null, "raman_active": true, "kinetic_energy": "O 100%", "motion": "stretches P–O symmetrically"}, {"frequency_cm-1": 1024, "symmetry": "Eg", "relative_intensity": null, "raman_active": true, "kinetic_energy": "O 59%, P 40%", "motion": "stretches P–O antisymmetrically"}, {"frequency_cm-1": 1064, "symmetry": "A2u (∥ c)", "relative_intensity": 54, "raman_active": false, "kinetic_energy": "O 55%, P 45%", "motion": "stretches P–O antisymmetrically"}, {"frequency_cm-1": 1065, "symmetry": "B1g", "relative_intensity": null, "raman_active": true, "kinetic_energy": "O 61%, P 39%", "motion": "stretches P–O antisymmetrically"}]}, "ground_state": {"method": "r²SCAN", "program": "our DFT code", "energy_above_hull_meV_per_atom": 0, "magnetic_order_without_4f_moments": "none"}, "notes_on_the_results": {"notes": ["The Born charges, as means over directions and each element's atoms, are 3.91 for Er, 3.72 for P and −1.91 for O. A line's dipole needn't follow from the mean Born charges, since their principal values run from −2.89 to −1.05 for O.", "The remaining notes are on the crystal's structure and ground state.", "Learned potentials relaxed some other structures of this formula and put them higher, and DFT didn't calculate them, so one may still be lower."]}, "run_times": {"this_property": ["Our DFT code, r²SCAN DFPT Γ-point phonons, permittivity and Born charges with their ground state (12 atoms, 4×4×4 k-mesh): 47 s on 16 vCPUs (AMD EPYC)."]}}